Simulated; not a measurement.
{"fragment": "star-C4", "formula": "C4", "abbreviations": {"star-C4": "three bare carbon atoms around a fourth, C4"}, "face": "Ir(111)", "about": "Part of a survey of atoms and small clusters of C, B, Si and P, some with N or O, which a precursor or co-reactant might leave in the thermal atomic layer deposition of Ir on itself. The slab was cut from the crystal at rev-vdW-DF2's lattice (a = 3.859 Å), and is 11.1 Å thick, with its lowest 67% of atoms held. In rev-vdW-DF2's tests of this slab with Cl, CO and an adatom, a finer k-mesh than the energies' moved an energy of adsorption by up to 0.02 eV (1.0%), a wider cell (where the site was the same) by 0.05 eV (2.3%), and more held layers by 0.06 eV (2.9%), where the percentages are of those energies' mean size.", "method": "Plane-wave PAW DFT. rev-vdW-DF2 made the structures and vibrations, from starts that learned potentials proposed, and r²SCAN+rVV10, optB88-vdW and RPBE are single points on those structures. optB88-vdW is close kin to rev-vdW-DF2, so their agreement shows little, and RPBE has no dispersion, so it binds large fragments too weakly. A star marks what is adsorbed. Each fragment is alone in its cell on a clean face, where a film that grows is crowded and rough. Energies are electronic, with no zero-point energy unless they say so. The slab is Ir96, with its lowest 64 atoms held, in a cell of 1.03 nm² by 25 Å, with a dipole correction. Its k-mesh is 2×2 shifted for structures and 3×3 shifted for energies, which are extrapolated from a Gaussian smearing of 0.2 eV. Each energy had a search for lower electronic states. rev-vdW-DF2's also tested for a magnet, and the other methods have spin only where it found one. Free molecules and solids were relaxed in rev-vdW-DF2 too, in cells and meshes of their own, and each method has one cutoff for them and the slab. Atoms count as bonded within 1.22 times the sum of their covalent radii plus 0.1 Å, and hollows of different stacking aren't told apart. Wavenumbers are with the slab held still, so by the reduced mass the stretch of a bond to one of its atoms is too low, by up to about half where that atom is much the lighter.", "search": "The learned potential PET-MAD relaxed 112 starts, which were made by docking it at random sites. It then tried 64 changes to the lowest. Another learned potential relaxed 144 more starts. DFT relaxed 2 of the proposed structures.", "known_errors": ["Against 9 binding energies of H, O and small molecules on Ru, Rh and Ir, derived from measurements, the mean absolute error was 0.33 eV (29% of the mean size) in rev-vdW-DF2, 0.49 (43%) in r²SCAN+rVV10, 0.33 (29%) in optB88-vdW and 0.29 (25%) in RPBE. In rev-vdW-DF2, all of them were too strong. RPBE's error is mostly that of NH₃ and two alkanes, which it binds too weakly or not at all. In rev-vdW-DF2, 7 differences between them of over 0.2 eV (0.61 on average) were 25% off, and 100% had the right sign. So rev-vdW-DF2 missed our pass mark (0.2 eV and 25%, with differences under 50% off and 85% right in sign). Trends between faces are barely tested. No measured case had a halogen, a precursor or a large ligand, or was on Mo or a compound.", "No measured case had B, Si, P, a bare cluster or a C–C scission, and the error in an energy of formation grows with each atom.", "A random 75 early fragments were searched again, about three times as hard and from another seed. In rev-vdW-DF2 that found a state over 0.1 eV lower (3% of a mean formation energy) in 6 of them, by at most 0.8 eV. The larger ones among them had had about 50 to 65 starts on PET-MAD, where later ones have 112."], "first_starts_that_became_something_else_on_PET-MAD": {"CCCC*": 16, "cyclo[C(C)CC]*": 6}, "formation_energy_eV": {"reaction": "4 CH4(g) → star-C4* + 8 H2(g)", "rev-vdW-DF2": 7.18, "r²SCAN+rVV10": 7.72, "optB88-vdW": 7.44, "RPBE": 8.45, "range": "1.27 eV, 16% of their mean size (0.54 eV without RPBE)", "signs": "agree"}, "formation_energy_per_atom_eV": {"rev-vdW-DF2": 1.8, "r²SCAN+rVV10": 1.93, "optB88-vdW": 1.86, "RPBE": 2.11}, "in_rev-vdW-DF2": {"bonded": "C to 3 Ir (×3); C to 1 Ir", "bonds_to_the_slab_Å": {"C1–Ir(s)": [2.04, 2.04, 2.13], "C2–Ir(s)": [2.04], "C3–Ir(s)": [2.04, 2.04, 2.13], "C4–Ir(s)": [2.05, 2.05, 2.13]}, "own_bonds_Å": {"C1–C2": 1.53, "C2–C3": 1.53, "C2–C4": 1.53}, "bader_charge_e": -1.05, "bader_charges_e": {"C1": -0.34, "C2": -0.03, "C3": -0.34, "C4": -0.34}, "work_function_eV": {"clean": 5.75, "with_it": 5.71}, "d_band_centre_of_the_bonded_atoms_when_clean_eV": -2.13, "largest_move_of_a_slab_atom_Å": 0.25, "wavenumbers_cm-1": "352 354 461 527 527 546 630 631 692 862 893 898", "poses_and_their_eV_above_it_on_the_structures_mesh": [["C to 3 Ir (×3); C to 1 Ir", 0.0], ["C to 3 Ir (×3); C to 1 Ir", 0.09]], "structure_Å": "C1 0.00 0.00 1.31; C2 -1.26 -0.73 1.78; C3 -1.26 -2.18 1.31; C4 -2.52 0.00 1.31; Ir(s) -1.27 -0.72 -0.25; Ir(s) 1.50 -0.74 0.14; Ir(s) 0.11 1.68 0.15; Ir(s) 0.13 -3.11 0.14; Ir(s) -2.66 -3.11 0.15; Ir(s) -2.64 1.68 0.14; Ir(s) -4.03 -0.73 0.14"}, "run_times": ["a search for a fragment's poses with the learned potential PET-MAD (100 atoms): 551 s on 16 vCPUs (Intel Xeon).", "relaxations with a learned potential, and not DFT (100 atoms): 10 s on one shared H100.", "rev-vdW-DF2 relaxation of a slab, 3 runs (96 to 100 atoms): 58 to 386 s each on 16 vCPUs (AMD EPYC, Intel Xeon).", "rev-vdW-DF2 single point on a slab, with a search for lower electronic states, 3 runs (96 to 100 atoms): 31 to 459 s each on 16 vCPUs (AMD EPYC).", "r²SCAN+rVV10 single point on a slab, with a search for lower electronic states, 2 runs (96 to 100 atoms): 200 to 313 s each on 16 vCPUs (AMD EPYC).", "optB88-vdW single point on a slab, with a search for lower electronic states, 2 runs (96 to 100 atoms): 49 to 153 s each on 16 vCPUs (AMD EPYC).", "RPBE single point on a slab, with a search for lower electronic states, 2 runs (96 to 100 atoms): 59 to 60 s each on 16 vCPUs (AMD EPYC).", "rev-vdW-DF2 force constants of an adsorbate by finite differences in the DFT code (100 atoms): 770 s on 16 vCPUs (AMD EPYC)."]}